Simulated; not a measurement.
{"formula": "MgInBi2", "space_group": "P4/mmm", "property": "optical response and colour of a metal", "method": {"name": "r²SCAN+rVV10", "program": "dft", "known_error": "In our tests on 21 metals, its reflectance near 633 nm missed the measured one by 4 percentage points in the median, but by 19 to 28 in copper, TiN and AuAl₂, and in an earlier test by 38 in VN."}, "notes": ["The spectrum is that of independent particles, without local fields or spin–orbit coupling. The free electrons' damping isn't calculated, but taken as 0.1 eV. The transitions between bands are smeared by 0.1 eV, and their lifetimes, which would smooth peaks and dips, are left out.", "A reflectance is a flat surface's at normal incidence, and the colour is that of its mirror reflection in daylight. They and ε are means over polarisations. The film is free-standing and has that mean ε, and the sunlight is AM1.5G. The sphere is far smaller than the wavelength, and a value for a range is a mean over photon energy.", "The lowest plasmon is taken as the first energy at which ε₁ rises through zero with an ε₂ under 2, or under 5 if that zero is sharp. The strongest peak of energy loss can lie far higher. Over 8 eV ε₁ often grazes zero, so the plasmon can be many eV wide, and another zero could have counted. Its energy hasn't been tested against measurement."], "structure": {"cell": {"a": 3.489, "c": 9.149}, "sites": [["Mg", "1a", 0, 0, 0], ["In", "1b", 0, 0, 0.5], ["Bi", "2h", 0.5, 0.5, 0.2251]], "relaxed_in": "r²SCAN+rVV10", "starting_structure": "a calculated one from the Alexandria database"}, "values": {"unscreened_plasma_energy_of_free_electrons_eV": 7.38, "least_unscreened_plasma_energy_over_polarisations_eV": 5.87, "polarisation_of_plasmon_and_onset": "across c", "lowest_plasmon_eV": 11.9, "interband_onset_eV": null, "reflectance_percent": {"450 nm": 70, "550 nm": 69, "633 nm": 72, "650 nm": 72}, "permittivity_at_633_nm": {"ε1": -16, "ε2": 26}, "interband_ε2": {"0.5 eV": 32, "0.75 eV": 38, "1 eV": 34, "1.25 eV": 30, "1.5 eV": 34, "2 eV": 24, "3 eV": 15, "5 eV": 3.8}, "plasmonic_quality_−ε1/ε2_at_633_nm": 0.61, "colour_CIELAB": {"L*": 87, "a*": 1, "b*": 0, "C*": 1}, "sunlight_absorbed_by_an_opaque_piece_percent": 27, "daylight_through_a_10_nm_film_percent": 15, "width_of_hyperbolic_range_eV": 0.0, "absorption_of_a_small_sphere_in_water_um2_per_um3": {"400 to 700 nm": 9.7, "700 to 1350 nm": 3.3}, "mean_interband_ε2_from_800_to_2500_nm": 33}, "ground_state": {"method": "r²SCAN+rVV10", "program": "dft", "energy_above_hull_meV_per_atom": 123, "magnetic_order": "none"}, "notes_on_the_results": {"notes": ["The free electrons' plasma energy is 7.38 eV (8.0 across c and 5.9 along c). The plasmon is given for light polarised across c, where the crystal conducts best. With the transitions between bands, the lowest plasmon lies at 11.90 eV, where that polarisation's ε₁ rises through zero and ε₂, with the free electrons' part, is 0.41.", "Up to 8 eV, the mean ε₂ of the transitions between bands has a local peak of 38 at 1.6 eV. For light polarised across c, the ε₂ of the transitions between bands is already over 1 at 0.3 eV, the lowest energy that is looked at, so no onset is given. A clear window, in which it stays under 1 just above the plasmon, is looked for only where the plasmon lies under 5 eV.", "At 633 nm, by axis, ε is −25 + 22i across c and 3.6 + 33i along c. Depending on the polarisation, it reflects 79% across c and 60% along c, a contrast of 19 points.", "The absorption of a small sphere of it in water has no strong, clear peak between 0.5 and 5 eV, but rises to 84 μm² per μm³ by 5 eV. The sphere's plasmon needs ε₁ near −3.5 and a small ε₂.", "From 1.32 eV to 1.74 eV, ε₁ is negative for one polarisation and positive for another, and that is the widest of several such stretches. But to count as hyperbolic it has to be larger in size than ε₂ in both, and no such range is 0.05 eV wide. Within that stretch it comes nearest at 1.51 eV, where ε is −18 + 39i across c and 8.5 + 30i along c."]}, "run_times": {"this_property": ["r²SCAN+rVV10 single point with independent-particle optics (4 atoms, 588 k-points, 147-point k-mesh for the optics, 60 bands, k·p interpolation between the k-points): 37 s on 4 vCPUs (AMD EPYC)."]}}